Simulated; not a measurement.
{"formula": "CuInHfSe2S", "space_group": "Cmcm", "property": "infrared spectrum", "method": {"name": "r²SCAN, from the harmonic vibrations at Γ and the Born charges", "program": "dft", "known_error": "In our tests of r²SCAN on 200 measured infrared and Raman lines of 41 crystals, half of the frequencies were within 1.6% and nine in ten within 7%, soft ones worst, but no intensity was compared with a measurement."}, "notes": ["By symmetry, the optical modes are 5Ag + 4B1g + B2g + 5B3g, seen in Raman spectra alone; 6B1u + 6B2u + 4B3u, seen in infrared spectra alone; and 2Au, seen in neither.", "Only a few kinds of bond are examined in naming a mode's motion, so it may also stretch others.", "The lines are at their harmonic, transverse frequencies. Stability away from Γ wasn't calculated. Intensities are areas, averaged over directions and for a mole of the formula as it's written. A relative one has the largest as 100, and is null where symmetry forbids the line. Brackets give the direction of the field that is absorbed. Only the main shares of the kinetic energy are given.", "The values leave out spin–orbit coupling.", "The remaining notes are on the crystal's structure and ground state.", "r²SCAN puts Cu's and Ag's filled d levels too high, so such a compound's gap is typically 0.6 to 1.1 eV too narrow, and can close."], "values": {"infrared_active_lines": 16, "strongest_line_cm-1": 97, "its_intensity_km_per_mol": 679, "total_intensity_km_per_mol": 2549, "highest_polar_longitudinal_frequency_cm-1": 288, "lines": [{"frequency_cm-1": 24, "symmetry": "B1g", "relative_intensity": null, "raman_active": true, "kinetic_energy": "In 99%"}, {"frequency_cm-1": 26, "symmetry": "B3u (∥ a)", "relative_intensity": 5, "raman_active": false, "kinetic_energy": "In 77%"}, {"frequency_cm-1": 32, "symmetry": "B1u (∥ c)", "relative_intensity": 1, "raman_active": false, "kinetic_energy": "In 71%, Hf 25%"}, {"frequency_cm-1": 44, "symmetry": "Ag", "relative_intensity": null, "raman_active": true, "kinetic_energy": "In 99%"}, {"frequency_cm-1": 49, "symmetry": "Au", "relative_intensity": null, "raman_active": false, "kinetic_energy": "Hf 64%, Se 36%"}, {"frequency_cm-1": 51, "symmetry": "B2u (∥ b)", "relative_intensity": 30, "raman_active": false, "kinetic_energy": "In 76%, Se 16%"}, {"frequency_cm-1": 57, "symmetry": "B3g", "relative_intensity": null, "raman_active": true, "kinetic_energy": "In 99%"}, {"frequency_cm-1": 59, "symmetry": "B1u (∥ c)", "relative_intensity": 13, "raman_active": false, "kinetic_energy": "Hf 53%, Se 47%"}, {"frequency_cm-1": 71, "symmetry": "B3u (∥ a)", "relative_intensity": 2, "raman_active": false, "kinetic_energy": "Cu 73%"}, {"frequency_cm-1": 73, "symmetry": "B1u (∥ c)", "relative_intensity": 45, "raman_active": false, "kinetic_energy": "Se 34%, Hf 32%, Cu 26%"}, {"frequency_cm-1": 75, "symmetry": "B1g", "relative_intensity": null, "raman_active": true, "kinetic_energy": "Cu 84%, S 15%"}, {"frequency_cm-1": 78, "symmetry": "Ag", "relative_intensity": null, "raman_active": true, "kinetic_energy": "Cu 51%, Se 36%"}, {"frequency_cm-1": 93, "symmetry": "B3g", "relative_intensity": null, "raman_active": true, "kinetic_energy": "Se 51%, Cu 48%"}, {"frequency_cm-1": 94, "symmetry": "B2u (∥ b)", "relative_intensity": 0, "raman_active": false, "kinetic_energy": "Se 40%, Cu 40%, Hf 16%"}, {"frequency_cm-1": 95, "symmetry": "Au", "relative_intensity": null, "raman_active": false, "kinetic_energy": "Se 64%, Hf 36%"}, {"frequency_cm-1": 97, "symmetry": "B3u (∥ a)", "relative_intensity": 100, "raman_active": false, "kinetic_energy": "Se 55%, Hf 45%"}, {"frequency_cm-1": 124, "symmetry": "B2u (∥ b)", "relative_intensity": 0, "raman_active": false, "kinetic_energy": "Hf 84%"}, {"frequency_cm-1": 136, "symmetry": "B1g", "relative_intensity": null, "raman_active": true, "kinetic_energy": "Se 100%"}, {"frequency_cm-1": 137, "symmetry": "B2g", "relative_intensity": null, "raman_active": true, "kinetic_energy": "Se 100%"}, {"frequency_cm-1": 157, "symmetry": "B3g", "relative_intensity": null, "raman_active": true, "kinetic_energy": "Se 86%"}, {"frequency_cm-1": 162, "symmetry": "B1u (∥ c)", "relative_intensity": 38, "raman_active": false, "kinetic_energy": "Cu 33%, Hf 32%, Se 29%"}, {"frequency_cm-1": 166, "symmetry": "Ag", "relative_intensity": null, "raman_active": true, "kinetic_energy": "Se 84%, Cu 16%"}, {"frequency_cm-1": 177, "symmetry": "B2u (∥ b)", "relative_intensity": 10, "raman_active": false, "kinetic_energy": "Se 52%, Hf 40%"}, {"frequency_cm-1": 199, "symmetry": "Ag", "relative_intensity": null, "raman_active": true, "kinetic_energy": "Se 72%, Cu 27%", "motion": "stretches Cu–Se"}, {"frequency_cm-1": 200, "symmetry": "B1u (∥ c)", "relative_intensity": 19, "raman_active": false, "kinetic_energy": "Se 37%, Cu 23%, Hf 23%", "motion": "stretches Cu–Se"}, {"frequency_cm-1": 203, "symmetry": "B2u (∥ b)", "relative_intensity": 15, "raman_active": false, "kinetic_energy": "Se 61%, Hf 19%, Cu 17%"}, {"frequency_cm-1": 207, "symmetry": "B3g", "relative_intensity": null, "raman_active": true, "kinetic_energy": "Se 60%, Cu 38%", "motion": "stretches Cu–Se"}, {"frequency_cm-1": 245, "symmetry": "B1u (∥ c)", "relative_intensity": 71, "raman_active": false, "kinetic_energy": "S 69%, Se 22%"}, {"frequency_cm-1": 253, "symmetry": "Ag", "relative_intensity": null, "raman_active": true, "kinetic_energy": "S 86%", "motion": "stretches Cu–S"}, {"frequency_cm-1": 254, "symmetry": "B2u (∥ b)", "relative_intensity": 16, "raman_active": false, "kinetic_energy": "S 85%", "motion": "stretches Cu–S"}, {"frequency_cm-1": 255, "symmetry": "B1g", "relative_intensity": null, "raman_active": true, "kinetic_energy": "S 84%, Cu 15%", "motion": "stretches Cu–S"}, {"frequency_cm-1": 258, "symmetry": "B3u (∥ a)", "relative_intensity": 9, "raman_active": false, "kinetic_energy": "S 84%", "motion": "stretches Cu–S"}, {"frequency_cm-1": 322, "symmetry": "B3g", "relative_intensity": null, "raman_active": true, "kinetic_energy": "S 97%"}]}, "structure": {"cell": {"a": 3.787, "b": 14.353, "c": 9.839}, "sites": [["Cu", "4c", 0, 0.4644, 0.25], ["In", "4c", 0, 0.7316, 0.25], ["Hf", "4a", 0, 0, 0], ["Se", "8f", 0, 0.3706, 0.0474], ["S", "4c", 0, 0.0574, 0.25]], "relaxed_in": "r²SCAN", "starting_structure": "a calculated one from the Open Quantum Materials Database"}, "ground_state": {"method": "r²SCAN", "program": "dft", "energy_above_hull_meV_per_atom": 71, "magnetic_order": "none"}, "notes_on_the_results": {"notes": ["The Born charges, as means over directions and each element's atoms, are 0.17 for Cu, 2.74 for In, 5.97 for Hf, −2.98 for Se and −2.91 for S. A line's dipole needn't follow from the mean Born charges, since their principal values run from 2.11 to 3.53 for In, from 3.51 to 7.28 for Hf, from −3.95 to −2.01 for Se and from −5.16 to −1.59 for S."]}, "run_times": {"this_property": ["r²SCAN DFPT Γ-point phonons, permittivity and Born charges with their ground state (12 atoms, 144 k-points, 1,152-point k-mesh for the density and further k-points of its own for the field's response): 4.9 min on 16 vCPUs (Intel Xeon).", "r²SCAN DFPT Γ-point phonons with their ground state (12 atoms, 648 k-points): 6.5 min on 16 vCPUs (Intel Xeon).", "Together these used 3.0 vCPU-hours."]}}